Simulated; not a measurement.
{"formula": "ScHf4Ru5", "space_group": "P4/mmm", "property": "relaxed structure and formation energy", "method": {"name": "r²SCAN", "program": "dft", "known_error": "On alloys and other crystals with few anions or none in our tests, it missed measured formation enthalpies by 0.05 eV per atom and volumes by 1.5% on average. Its competing phases and elements may have used any of our builds. Put on one zero, their energies agreed within 0.13 meV per atom in nine of ten, but about one magnetic run in fifty ended in another state."}, "notes": ["A learned potential took the relaxation's first steps, and DFT finished it. No distortion of lower symmetry was looked for, except any that an order of spins or orbitals brings, so the crystal may be unstable against one.", "The values with spin–orbit coupling rest on a further run, with no atom moved. All the others leave it out.", "The hull is built from a list of measured and predicted phases of these elements, in the same method. Most of those were relaxed by a learned potential and then loosely by DFT, which in a few left the potential's cell as it was.", "In our tests the cohesive energies of 22 transition metals missed by 0.4 eV per atom on average, and a compound carries its elements' errors in proportion.", "The states at the Fermi level are averaged over about 0.1 eV.", "A label such as Hf1 counts that element's sites, in the structure's order.", "The formation energy is relative to hcp Sc (ferromagnetic in r²SCAN, unlike the real metal; the moments lower that metal by about 40 meV per Sc atom), hcp Hf and hcp Ru.", "Our list of phases has no other structure of this formula, so none was compared."], "structure": {"cell": {"a": 3.225, "c": 16.135}, "sites": [["Sc", "1a", 0, 0, 0], ["Hf", "2g", 0, 0, 0.197], ["Hf", "2g", 0, 0, 0.3991], ["Ru", "1d", 0.5, 0.5, 0.5], ["Ru", "2h", 0.5, 0.5, 0.1028], ["Ru", "2h", 0.5, 0.5, 0.301]], "relaxed_in": "r²SCAN", "before_relaxation": {"source": "a calculated one from the Alexandria database", "space_group": "P4/mmm", "cell": {"a": 3.235, "c": 16.219}, "sites": [["Sc", "1a", 0, 0, 0], ["Hf", "2g", 0, 0, 0.197], ["Hf", "2g", 0, 0, 0.3991], ["Ru", "1d", 0.5, 0.5, 0.5], ["Ru", "2h", 0.5, 0.5, 0.1028], ["Ru", "2h", 0.5, 0.5, 0.301]]}}, "values": {"formation_energy_eV_per_atom": -0.84, "energy_above_hull_meV_per_atom": 6, "cohesive_energy_eV_per_atom": 6.94, "band_gap_eV": 0.0, "states_at_fermi_level_per_eV_per_atom": 0.23, "unenhanced_sommerfeld_coefficient_mJ_per_K2_per_mol_of_atoms": 0.53, "density_g_per_cm3": 12.51, "volume_Å3_per_atom": 16.78, "magnetic_order": "none", "formation_energy_with_spin_orbit_eV_per_atom": -0.847, "band_gap_with_spin_orbit_eV": 0.0, "states_at_fermi_level_with_spin_orbit_per_eV_per_atom": 0.22, "dimensions_of_bonding": 3, "is_polar": false, "nearest_neighbours_Å": {"Hf–Ru": 2.74, "Sc–Ru": 2.82}, "neighbours": {"Sc": "8 Ru at 2.82 Å, 2 Hf at 3.18 Å and 4 Sc at 3.23 Å", "Hf1": "8 Ru (4 at 2.74 and 4 at 2.83 Å), 1 Sc at 3.18 Å and 5 Hf (4 at 3.23 and 1 at 3.26 Å)", "Hf2": "8 Ru (4 at 2.78 and 4 at 2.80 Å) and 6 Hf (4 at 3.23 and 2 at 3.26 Å)", "Ru1": "8 Hf at 2.80 Å and 6 Ru (2 at 3.21 and 4 at 3.23 Å)", "Ru2": "4 Hf at 2.74 Å, 4 Sc at 2.82 Å and 6 Ru (1 at 3.20, 4 at 3.23 and 1 at 3.32 Å)", "Ru3": "8 Hf (4 at 2.78 and 4 at 2.83 Å) and 6 Ru (1 at 3.20, 1 at 3.21 and 4 at 3.23 Å)"}, "lowest_mixture_of_other_formulas": [{"formula": "ScHf5Ru6", "space_group": "Cmmm", "share_of_atoms": 0.6, "formation_energy_eV_per_atom": -0.853, "structure_is_from": "Alexandria"}, {"formula": "ScHf3Ru4", "space_group": "Pmmm", "share_of_atoms": 0.4, "formation_energy_eV_per_atom": -0.836, "structure_is_from": "Alexandria"}], "energy_above_that_mixture_meV_per_atom": 6}, "notes_on_the_results": {"notes": ["The relaxed crystal is itself among the listed phases, one from OQMD.", "No lower state came from starting with parallel spins."]}, "run_times": {"relaxation_and_ground_state": ["The learned potential PET-MAD, first guess at the structure, which DFT may not use (10 atoms): 11 s on 4 vCPUs (AMD EPYC).", "r²SCAN single point, 5 runs (10 atoms): from 12 s (50 k-points, spin-polarised) to 23 s (256 k-points, spin-polarised, light settings) on 4 vCPUs (AMD EPYC), summing to 94 s.", "r²SCAN relaxation (10 atoms, 256 k-points, 5 steps): 9 s on 16 vCPUs (AMD EPYC).", "r²SCAN single point with band energies (10 atoms, 288 k-points, bands at 145 k-points): 12 s on 16 vCPUs (AMD EPYC).", "r²SCAN single point with density of states (10 atoms, 162 k-points, 1,296-point k-mesh for the density of states): 22 s on 4 vCPUs (AMD EPYC).", "r²SCAN+SOC single point with density of states (10 atoms, 162 k-points, 1,296-point k-mesh for the density of states): 33 s on 16 vCPUs (AMD EPYC).", "Together these used 23 vCPU-minutes."]}}